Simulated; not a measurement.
{"property": "formation energy and charge levels of a defect in a 2D semiconductor or insulator", "host": "monolayer WSe₂ (2H) under 2% biaxial compression", "formula": "WSe2", "defect": "B on a site of Se", "symbol": "B_Se", "series": ["Atoms on a site of Se, in monolayer WSe₂ under 2% biaxial compression, with what is put in changing", "B_Se in monolayer WSe₂, with the biaxial strain changing"], "method": "Plane-wave PAW DFT in our DFT code, on a free-standing monolayer that repeats only in its plane, with no symmetry and no vibrations. r²SCAN+rVV10 made 64 rough relaxations in a cell of 48 sites at one k-point, from different sites, remade bonds, random moves and net spins, and from the lowest neutral shapes among 120 relaxations in a learned potential. The search had no starts from the learned potential PET-MAD. In 3,051 other cases its starts gave a neutral form over 0.1 eV (4% of a typical gap) below the other first starts' in 1.0%, and such a form of another defect in 2.4%. That test covered only neutral states. r²SCAN+rVV10 relaxed the lowest few at each charge in the main cell of 108 sites at Γ, and HSE06, which has no dispersion here, relaxed the lowest few of those, and each charge's shape at the next. r²SCAN+rVV10 also tried HSE06's lowest. rev-vdW-DF2 relaxed only r²SCAN+rVV10's lowest, or failing that HSE06's. Each of these three functionals has its own lattice, which is strained and held. Forces were brought under 0.025 eV/Å. The charges from −2 to +2 were tried. The screened hybrid is a single point on HSE06's structure. It is r²SCAN with a share of exact exchange that follows the sheet's calculated screening, from 7% at short range to 100% at long range. Spin–orbit coupling is only in the values that name it, which are single points with any moment along the normal. Each listed charge's lowest state in the main cell was tested by our DFT code's search for lower electronic states. A charged cell is corrected to a lone defect by our own form of the dielectric-slab correction (after Komsa and others, Phys. Rev. X 4, 031044), with r²SCAN+rVV10's static polarisabilities and the far atoms' potentials.", "lab_check_and_known_error": "This kind missed its lab check for levels, sites and ionisation energies, and passed it for the type of doping. The levels were measured by tunnelling in Mo and W dichalcogenides on substrates, while these sheets are free, and are themselves uncertain by 0.1 to 0.35 eV. With spin–orbit shifts added, HSE06's one-electron levels missed 21 measured depths by 0.30 eV on average (14% of the gap, against a mark of 10%), mostly by being shallower, and ordered 87% of clearly different pairs rightly. Its charge transition levels missed 12 by 0.29 eV (15%), the screened hybrid's by 0.27 (14%), and both ordered only 55% rightly. HSE06 had the measured type of doping in 24 of 26 cases, and the site, shape or spin in 10 of 14, some of them measured on thicker crystals, and two hosts' ionisation energies missed by 3% on average. Before doubtful measurements were set aside those were 25 of 29, 10 of 15 and, for three hosts, 6%. No formation energy was checked against a measurement. In r²SCAN+rVV10, and mostly in Mo and W dichalcogenides, a cell about twice as large moved formation energies and levels by 0.02 eV on average (under 1% of the mean energy or gap), though a shallow carrier's can move by 0.2. In that functional VASP repeated 49 formation energies to 0.02 eV on average (0.7% of their mean size), and 99 levels to under 0.01 eV (0.3% of the gap). In 59 cases from across this kind, a search with three times the starts found an HSE06 state that was over 0.1 eV lower (4% of a typical gap) at 10 of 195 charges, by up to 0.85 eV, though at none in a Mo or W dichalcogenide.", "definitions": "A defect counts as named while its guests stay near their sites and no other atom leaves its own by most of a bond. Other defects of the same atoms, such as swaps, weren't searched in full. Charge transition levels are thermodynamic, between the lowest shapes and spins found at each charge, and include the weakly screened energy of charging a sheet in vacuum. Of the band gaps, only the screened hybrid's and G₀W₀'s have that energy too, so a level just beyond another method's edge (a negative depth) can be inside a free sheet's gap. The screened hybrid's depths can be a few tenths of an eV too large, as its gap is mostly wider than G₀W₀'s and lacks spin–orbit coupling. A substrate or a dielectric would narrow the gap, and make donors and acceptors shallower. A carrier spreads over the cell if its mean weight on the outer half of the atoms is over 60% of that on all. A charge that is only such a carrier isn't counted, and a method that doesn't hold a charge has no value for its levels. A defect that is positive at mid-gap acts as a donor, and one that is negative as an acceptor, while a neutral one may still be a deep trap. There two charges are given where a level lies within 0.1 eV, and a neutral defect's spread carrier counts as given up. The screening length is 2π times the in-plane polarisability. One-electron levels are Kohn–Sham eigenvalues above that method's valence band, aligned by the far atoms with no charge correction. They're among the ten bands on either side of the last filled one, less those that spread over the cell. Without spin or spin–orbit coupling each holds two electrons. HSE06's solid reservoirs have r²SCAN+rVV10's cells, which are scaled to its own minimum unless they hold layers, chains or molecules. In a limit that is rich in one of the host's elements, the monolayer sets the other's, and no further compound is considered. A method in which the monolayer is unstable against its elements has no such limits. Heights count from the bent sheet, and nearest atoms are in Å from the defect's middle, with z along the normal. Moments are Hirshfeld's. A small v is a vacancy.", "notes": ["At the charge +2, r²SCAN+rVV10 didn't hold a further hole at the defect.", "In r²SCAN+rVV10 the level to the charge -2 lies well inside the conduction band, and isn't listed."], "host_values": {"lattice_constants_Å": {"HSE06": [3.221], "r²SCAN+rVV10": [3.233], "rev-vdW-DF2": [3.238]}, "bonds_in_HSE06_Å": {"W–Se": [2.51]}, "band_gap_eV": {"HSE06": 2.15, "screened hybrid": 2.67, "r²SCAN+rVV10": 1.77, "rev-vdW-DF2": 1.55, "r²SCAN+rVV10 with spin–orbit coupling": 1.42}, "valence_band_from_the_vacuum_eV": {"HSE06": -5.4, "screened hybrid": -5.7, "r²SCAN+rVV10": -5.26, "rev-vdW-DF2": -5.24, "r²SCAN+rVV10 with spin–orbit coupling": -5.03}, "static_screening_length_in_r²SCAN+rVV10_Å": 43.5, "formation_energy_eV_per_formula_unit": {"HSE06": -1.9, "r²SCAN+rVV10": -1.58, "rev-vdW-DF2": -1.44}}, "formation_energy_when_neutral_eV": {"from α-B and solid Se (P3_121)": {"HSE06": 3.53, "r²SCAN+rVV10": 3.41, "rev-vdW-DF2": 3.23}, "on the two limits": "They are lower bounds, since a guest's own compounds with the host's elements may form first, which can raise them by several eV.", "W-rich, with B from α-B": {"HSE06": 2.57, "r²SCAN+rVV10": 2.62, "rev-vdW-DF2": 2.51}, "Se-rich, with B from α-B": {"HSE06": 3.53, "r²SCAN+rVV10": 3.41, "rev-vdW-DF2": 3.23}}, "charge_with_the_Fermi_level_at_mid_gap": {"HSE06": "-1", "screened hybrid": "-1", "r²SCAN+rVV10": "-1", "rev-vdW-DF2": "-1"}, "charges_stable_within_the_gap": {"HSE06": [0, -1], "screened hybrid": [1, 0, -1]}, "charge_transition_levels": [{"transition": "(+1/0)", "from_the_vacuum_eV": {"HSE06": -5.52, "screened hybrid": -5.53, "r²SCAN+rVV10": -5.48, "rev-vdW-DF2": -5.45, "r²SCAN+rVV10 with spin–orbit coupling": -5.37}, "above_the_valence_band_eV": {"HSE06": -0.12, "screened hybrid": 0.17, "r²SCAN+rVV10": -0.21, "rev-vdW-DF2": -0.21, "r²SCAN+rVV10 with spin–orbit coupling": -0.34}, "below_the_conduction_band_eV": {"HSE06": 2.27, "screened hybrid": 2.5, "r²SCAN+rVV10": 1.98, "rev-vdW-DF2": 1.76, "r²SCAN+rVV10 with spin–orbit coupling": 1.76}}, {"transition": "(0/-1)", "from_the_vacuum_eV": {"HSE06": -4.67, "screened hybrid": -4.67, "r²SCAN+rVV10": -4.65, "rev-vdW-DF2": -4.66, "r²SCAN+rVV10 with spin–orbit coupling": -4.57}, "above_the_valence_band_eV": {"HSE06": 0.73, "screened hybrid": 1.03, "r²SCAN+rVV10": 0.62, "rev-vdW-DF2": 0.57, "r²SCAN+rVV10 with spin–orbit coupling": 0.46}, "below_the_conduction_band_eV": {"HSE06": 1.42, "screened hybrid": 1.63, "r²SCAN+rVV10": 1.15, "rev-vdW-DF2": 0.97, "r²SCAN+rVV10 with spin–orbit coupling": 0.96}}], "agreement_of_the_methods": "HSE06, r²SCAN+rVV10 and rev-vdW-DF2 agree on the sign of the formation energy from the elements, and span 0.30 eV, or 8% of the largest. HSE06, screened hybrid, r²SCAN+rVV10 and rev-vdW-DF2 agree on its charge at mid-gap. From the vacuum, the 4 functionals' (+1/0) levels span 0.08 eV, or 4% of HSE06's gap. From the vacuum, the 4 functionals' (0/-1) levels span 0.02 eV, or 1% of HSE06's gap.", "states": [{"charge": 1, "method": "HSE06", "net_spin_μB": 0, "structure": "One B lies 0.86 Å inwards and 0.13 Å sideways from a site of Se, with 3 W at 2.03 and 2.16 (×2) Å.", "Bader_charges_e": ["B -0.47"], "one_electron_levels_in_the_gap_eV": {"HSE06": ["0.48: empty, 60% on W, 31% on Se, 9% on B", "2.01: empty, 45% on Se, 39% on W, 16% on B", "2.08: empty, 55% on W, 44% on Se"], "r²SCAN+rVV10 with spin–orbit coupling": ["0.12 (×2): empty"]}, "charge_correction_eV": 0.76, "nearest_atoms": ["B 0.00 0.00 0.77", "W 1.57 0.91 -0.14", "W -0.24 -1.96 -0.10", "W -1.81 0.78 -0.10", "Se -0.12 -0.07 -1.78", "Se -1.68 2.64 1.60", "Se 1.44 -2.78 1.60", "Se 3.07 -0.05 1.63", "Se 1.49 2.69 1.63", "Se -3.31 -0.10 1.66", "Se -1.74 -2.81 1.66", "W 3.13 -1.90 -0.05", "W -0.09 3.67 -0.05"]}, {"charge": 0, "method": "HSE06", "net_spin_μB": 1, "structure": "One B lies 0.80 Å inwards and 0.08 Å sideways from a site of Se, with 3 W at 2.07, 2.10 and 2.17 Å.", "largest_moments_μB": ["W 0.29", "W 0.14", "W 0.13", "B 0.07"], "Bader_charges_e": ["B -0.45"], "one_electron_levels_in_the_gap_eV": {"HSE06": ["2.04: up, empty, 45% on Se, 38% on W, 17% on B", "0.65: down, empty, 60% on W, 29% on Se, 11% on B", "2.07: down, empty, 45% on Se, 38% on W, 16% on B"], "r²SCAN+rVV10 with spin–orbit coupling": ["0.19: empty"]}, "nearest_atoms": ["B 0.00 0.00 0.82", "W 1.55 0.99 -0.12", "W -0.14 -1.88 -0.12", "W -1.72 0.92 -0.12", "Se -0.08 0.01 -1.80", "Se -1.64 2.74 1.61", "Se 1.49 -2.72 1.61", "Se 3.08 0.02 1.62", "Se -3.24 -0.01 1.62", "Se 1.51 2.77 1.63", "Se -1.68 -2.74 1.64", "W 3.16 -1.85 -0.05", "W -0.05 3.73 -0.06", "W -3.29 -1.86 -0.07"]}, {"charge": -1, "method": "HSE06", "net_spin_μB": 0, "structure": "One B lies 0.78 Å inwards from a site of Se, with 3 W at 2.11 Å.", "Bader_charges_e": ["B -0.42"], "one_electron_levels_in_the_gap_eV": {"HSE06": ["0.19 (×2): filled, 66% on W, 28% on Se, 6% on B"], "r²SCAN+rVV10 with spin–orbit coupling": ["0.17 (×2): filled"]}, "charge_correction_eV": 0.77, "nearest_atoms": ["B 0.00 0.00 0.83", "W 0.00 -1.87 -0.13", "W 1.62 0.94 -0.13", "W -1.62 0.94 -0.14", "Se 0.00 0.00 -1.83", "Se -1.57 2.73 1.61", "Se 1.58 -2.73 1.61", "Se 3.15 -0.01 1.61", "Se -3.15 -0.01 1.61", "Se -1.58 -2.73 1.61", "Se 1.57 2.73 1.61", "W 3.22 -1.86 -0.07", "W 0.00 3.72 -0.07", "W -3.23 -1.86 -0.07"]}], "run_times": ["r²SCAN+rVV10 single point in our DFT code (48 atoms): 22 s on 4 vCPUs (AMD EPYC).", "r²SCAN+rVV10 rough relaxations of the search, up to eight in turn, in our DFT code, 14 runs (48 atoms): 75 to 2,892 s each on 4 vCPUs (AMD EPYC 9755).", "relaxations with a learned potential, and not DFT (48 atoms): 6 s on one shared H100.", "r²SCAN+rVV10 single point in our DFT code, 5 runs (108 atoms): 67 to 135 s each on 16 vCPUs (AMD EPYC 9755, Intel Xeon, Intel Xeon 6975P-C).", "r²SCAN+rVV10 relaxation in our DFT code, 6 runs (108 atoms): 118 to 388 s each on 16 vCPUs (AMD EPYC 9755, Intel Xeon 6975P-C).", "HSE06 single point in our DFT code (108 atoms): 206 s on 16 vCPUs (Intel Xeon).", "HSE06 relaxation in our DFT code, 3 runs (108 atoms): 14 to 19 s each on one H100.", "HSE06 search for a lower electronic state in our DFT code, 3 runs (108 atoms): 51 to 55 s each on one H100.", "r²SCAN+rVV10 search for a lower electronic state in our DFT code, 3 runs (108 atoms): 432 to 682 s each on 16 vCPUs (AMD EPYC 9755, Intel Xeon 6975P-C).", "screened hybrid single point in our DFT code (108 atoms): 26 s on one H100.", "screened hybrid single point with a search for a lower electronic state in our DFT code, 3 runs (108 atoms): 50 to 105 s each on one H100.", "rev-vdW-DF2 single point in our DFT code (108 atoms): 39 s on 16 vCPUs (Intel Xeon).", "rev-vdW-DF2 relaxation with a search for a lower electronic state in our DFT code, 3 runs (108 atoms): 113 to 337 s each on 16 vCPUs (AMD EPYC 9755, Intel Xeon 6975P-C).", "r²SCAN+rVV10 spin–orbit single point in our DFT code (108 atoms): 21 s on one H100.", "r²SCAN+rVV10 spin–orbit single point with a search for a lower electronic state in our DFT code, 3 runs (108 atoms): 21 to 42 s each on one H100."]}